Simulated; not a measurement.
{"formula": "Na2Li3IrO6", "space_group": "C2/m", "property": "orbital make-up of the electronic states", "method": {"name": "r²SCAN, with Löwdin's projections of the states", "program": "our DFT code", "known_error": "In our tests on 61 crystals, our DFT code and VASP agreed within 0.05 eV on a centre and 1 point on a share nine times in ten, but another choice of orbitals often changes a share by 10 to 60% of itself, and typically moves a centre by 0.1 eV, or by 0.3 for an early metal's d and 0.7 for a metal's p."}, "notes": ["Our DFT code projects the states on free atoms' orbitals, made orthogonal by Löwdin's method, and our own script averages over energy, so counts and shares are approximate.", "A shell's centre is the mean energy of the middle 80% of its filled states, over all its element's atoms, and its marks are the means around their 10% and 90% points. Its count includes its share of the bonds, so a formally empty shell has one too.", "What a shell has below the lowest energy that is counted, as in the 2s bands of N, O and F, is left out, so its count can be short.", "Energies are from the Fermi level, and states are counted down to −12 eV. A shell may have gaps between its marks, so its centre is a mean and needn't be a level. Weight in a distant band can pull a mark far out, and the centre too.", "Densities of states are of both spins, and are converged to about 5%, except beside narrow peaks and in dips. Those at the Fermi level are averaged over about 0.1 eV, so beside a steep edge they take in its tail.", "The rest of the states lies in shells that aren't named, such as most elements' outer s, or in no orbital, as between the atoms. Most metals' empty p shells aren't projected on, so their neighbours' counts and shares take in part of that weight.", "These states are calculated without spin–orbit coupling, which would split Ir 5d.", "The remaining notes are on the crystal's structure and ground state.", "Without a U, r²SCAN can turn an insulating oxide or halide with moments into a metal.", "The magnetic orders were compared without spin–orbit coupling, which is strong on Ir, and can change which is lowest.", "r²SCAN can give a metal moments that are too large, or that the real one lacks, and can choose the wrong order."], "structure": {"cell": {"a": 5.417, "b": 9.571, "c": 5.056, "beta": 110.89}, "sites": [["Na", "4g", 0, 0.17, 0], ["Li", "2c", 0, 0, 0.5], ["Li", "4h", 0, 0.3513, 0.5], ["Ir", "2b", 0, 0.5, 0], ["O", "4i", 0.2899, 0, 0.2323], ["O", "8j", 0.219, 0.361, 0.2456]], "relaxed_in": "r²SCAN", "starting_structure": "a calculated one from the Alexandria database"}, "values": {"filled_shells": {"Ir 5d": {"electrons_per_atom": 5.9, "centre_eV": -5.7, "lower_mark_eV": -6.5, "upper_mark_eV": -1.4}, "O 2p": {"electrons_per_atom": 5.0, "centre_eV": -2.53, "lower_mark_eV": -5.8, "upper_mark_eV": -0.9}}, "states_at_the_fermi_level_per_eV_per_atom": 0.34, "mean_states_per_eV_per_atom_in_ranges_from_the_fermi_level": {"−1.5 to 0 eV": 0.54, "−0.3 to 0 eV": 0.44, "0 to 0.3 eV": 0.22, "0 to 1.5 eV": 0.22}, "shares_at_the_fermi_level_percent": {"O 2p": 62, "Ir 5d": 34, "the rest": 4}, "states_at_the_fermi_level_per_eV_per_atom_of_its_element": {"Ir 5d": 1.37, "O 2p": 0.42}}, "ground_state": {"method": "r²SCAN", "program": "our DFT code", "energy_above_hull_meV_per_atom": 47, "magnetic_order": "ferromagnetic"}, "notes_on_the_results": {"notes": ["Within 1.5 eV of the Fermi level the density of states, per eV and atom and averaged over about 0.1 eV, is highest (1.11) at −1.40 eV. It stays above half of that from −2.33 to −0.93 eV, which reaches beyond those 1.5 eV. Within 1.5 eV of the Fermi level it is lowest (0.000) at the upper end of that range."]}, "run_times": {"this_property": ["Our DFT code, r²SCAN single point with density of states (12 atoms, 8×8×8 k-mesh, 3,150-point k-mesh for the density of states, spin-polarised): 2.3 min on 16 vCPUs (Intel Xeon)."]}}